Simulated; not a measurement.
{"material": "amorphous Ti₆₃Si₂₄La₁₃ oxide", "nominal_atomic_percent": {"La": 4.43, "O": 65.93, "Si": 8.18, "Ti": 21.47}, "how_its_cells_were_made": "The learned potential PET-MAD-S 1.6 cooled 6 melts of about 98 atoms (starting temperature 3300 to 3900 K) at 73 to 87 K/ps, with its pressure corrected to DFT's, to 45% of their starting temperature, and then to 300 K in a few ps. VASP, in r²SCAN+rVV10 without spin, then relaxed each glass's atoms and volume at 0 K. Springs kept the hot anions from pairing. So fast a quench leaves more disorder than a real glass has, and the composition may really crystallise or unmix.", "cell": "Number 5 of 6. One cell's values scatter about the glass's.", "atoms_in_the_cell": {"La": 4, "O": 66, "Si": 8, "Ti": 22}, "structure": {"method": "A learned potential's quench, last relaxed in r²SCAN+rVV10 by our DFT code.", "cubic_cell_side_angstrom": 10.765, "positions_angstrom": {"La": [[0.26, 1.83, 1.83], [6.19, 6.87, 1.92], [9.59, 8.71, 2.41], [9.72, 5.19, 3.11]], "O": [[3.65, 10.61, 0.6], [9.08, 6.52, 8.67], [5.27, 8.47, 0.61], [2.57, 2.16, 0.53], [4.23, 3.67, 9.91], [9.9, 2.9, 7.72], [1.37, 10.57, 8.41], [0.3, 8.35, 8.81], [8.28, 4.23, 10.11], [6.61, 10.22, 9.53], [2.96, 1.27, 5.91], [2.86, 7.04, 4.19], [7.2, 8.99, 3.12], [2.93, 6.19, 1.54], [8.84, 1.57, 0.28], [2.18, 0.2, 2.88], [7.02, 7.53, 6.95], [0.91, 0.07, 0.12], [7.86, 9.67, 5.8], [4.91, 5.66, 3.61], [7.38, 2.05, 8.93], [9.84, 0.77, 8.84], [5.47, 7.88, 4.61], [4.31, 6.3, 9.53], [4.92, 2.43, 7.46], [0.95, 9.01, 4.67], [8.82, 4.4, 5.53], [4.66, 9.92, 2.91], [7.08, 4.06, 3.04], [5.43, 8.43, 8.48], [8.36, 6.62, 1.43], [9.41, 9.42, 0.25], [0.62, 7.03, 2.87], [3.06, 8.69, 9.53], [4.61, 6.03, 6.2], [5.78, 2.0, 10.72], [6.01, 3.51, 5.19], [1.93, 4.85, 10.18], [6.77, 0.19, 1.55], [1.98, 7.41, 6.84], [0.46, 5.17, 7.86], [8.77, 9.09, 8.3], [10.09, 7.61, 6.42], [3.44, 9.64, 6.9], [4.81, 4.42, 1.39], [1.83, 2.15, 8.72], [3.21, 4.45, 7.55], [0.46, 5.46, 5.1], [8.03, 1.65, 5.82], [6.81, 6.55, 10.02], [4.0, 0.44, 8.99], [1.29, 2.14, 4.08], [10.74, 3.25, 10.34], [6.01, 0.05, 6.82], [2.56, 8.61, 2.01], [1.22, 3.11, 6.44], [4.68, 2.26, 2.66], [10.42, 5.87, 0.23], [6.44, 0.53, 4.17], [0.18, 0.53, 6.04], [10.26, 0.02, 3.27], [5.99, 4.66, 8.0], [0.75, 4.16, 1.85], [3.47, 3.68, 4.98], [8.37, 6.99, 4.18], [9.29, 2.85, 3.41]], "Si": [[9.75, 7.8, 7.98], [0.57, 4.57, 0.31], [2.28, 2.6, 5.23], [6.23, 10.29, 2.9], [2.22, 7.17, 2.61], [3.26, 10.06, 2.11], [4.38, 6.68, 4.75], [7.13, 0.36, 5.62]], "Ti": [[0.91, 7.31, 5.46], [2.17, 8.86, 8.02], [3.67, 5.28, 0.05], [7.98, 3.1, 4.62], [10.44, 10.0, 9.71], [4.13, 0.5, 7.14], [5.76, 3.03, 8.94], [9.11, 2.66, 9.45], [4.35, 2.61, 0.92], [1.81, 4.0, 8.4], [6.98, 9.3, 7.83], [7.23, 0.82, 10.67], [0.37, 1.37, 7.57], [2.39, 0.79, 10.02], [8.64, 5.95, 10.36], [7.27, 7.98, 5.11], [4.73, 4.14, 6.44], [10.51, 4.37, 6.44], [5.34, 3.82, 3.41], [5.85, 6.54, 8.54], [4.73, 9.42, 10.05], [0.9, 0.04, 4.37]]}}, "density": {"method": "The volume that VASP's r²SCAN+rVV10 gave after the learned potential's quench.", "known_error": "It was 4% from the measured density (root mean square) in 45 oxide glasses and dense films.", "g_per_cm3": 3.85}, "thermal_conductivity": {"method": "Calculated by the harmonic theory of Allen and Feldman, in r²SCAN+rVV10 without spin, by our plane-wave PAW DFT code. That relaxed the cell's atoms again at its volume, to 0.003 eV/Å, and found its force constants by perturbation theory, at 500 eV and Γ. They were interpolated to 4×4×4 wavevectors, with the long-ranged forces of the Born charges. A mode's diffusivity sums its couplings to the others by the heat flux, and we gave that sum's delta function a Gaussian's standard deviation of 1.2 meV, which is four spacings of the lower half of the modes. The modes have Bose–Einstein statistics, and the structure is frozen at every temperature. Anharmonicity, the long free paths of sound waves, any electrons' heat and a film's interfaces are left out.", "known_error": "It usually reads low, and it failed its check on films. For about 55 bulk oxide glasses at room temperature, it gave a median 0.8 of the measured value, and 0.65 to 1.1 for eight in ten. About a quarter of those were measured as diffusivities, which we multiplied by our own heat capacities. For 19 oxide and nitride films the median was 0.8 too, but that range was 0.5 to 1.6, and it predicted the changes between one laboratory's films no better than assuming none. In–Zn and In–Ga–Zn oxides read 0.45 to 0.75, and no oxide of Hf or Zr could be checked. Other temperatures are nearly unchecked, and the cold values can be much lower still, as Si₃N₄'s was at 100 K.", "at_300_k_w_per_m_k": 0.919, "along_x_y_and_z_at_300_k_w_per_m_k": [0.898, 0.906, 0.954], "by_temperature_w_per_m_k": {"100 K": 0.427, "150 K": 0.61, "200 K": 0.746, "250 K": 0.846, "300 K": 0.919, "400 K": 1.01, "500 K": 1.07, "600 K": 1.1}}, "dielectric_response": {"method": "Perturbation theory in r²SCAN+rVV10 by our DFT code, on a shifted 2×2×2 mesh, with the ions' part from the harmonic modes at Γ. One soft mode can dominate that part in a cell.", "known_error": "These weren't themselves checked against measurements. In 356 oxide cells both constants were a median 2% above those of a method in VASP, whose static constant erred by about 25% against measured oxides. That one was 1.6 to 1.8 times too high for five of nine films with much La or Zr, and only 0.4 to 0.6 of the four highest measured constants, those of Nb₂O₅, SrTa₂O₆, LaLuO₃ and a bismuth borate.", "electronic_dielectric_constant": 4.3, "static_dielectric_constant": 18.8, "mean_born_charges_e": {"La": 4.48, "O": -2.32, "Si": 3.81, "Ti": 4.77}}, "run_times": ["r²SCAN+rVV10 relaxation, perturbation theory with a field and Allen–Feldman sums in our DFT code (100 atoms): 579 s on 16 vCPUs (AMD EPYC)."]}